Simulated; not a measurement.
{"material": "ZrO2 with Ga on 6.25% of the cation sites and compensating vacancies on 1.56% of the O sites, as a (001) film at -1% biaxial strain", "series": ["Fluorite oxides with 2 Ga on cation sites and 1 anion vacancy, in a cell of 32 formula units, as a (001) film at -1% strain: the host changes", "ZrO2 with 2 X on cation sites and 1 anion vacancy, in a cell of 32 formula units, as a (001) film at -1% strain: the element X changes", "ZrO2 with 2 Ga on cation sites and 1 anion vacancy, in a cell of 32 formula units, as a (001) film: the strain changes"], "method": "Plane-wave PAW DFT in our DFT code, with static nuclei, in a neutral periodic cell of 32 formula units, Zr30Ga2O63. Structures were searched with the learned potential PET-MAD, which also proposed the steps, and relaxed on r²SCAN+rVV10's forces at the k-point (¼, ¼, ¼). Values in r²SCAN, PBEsol and LDA are each relaxed again in that functional, on its own lattice, and HSE06's are single points on the r²SCAN+rVV10 structures. Energies, gaps and charges are taken on four k-points that include Γ, after a search for lower electronic states, which also tries spin in the main method, and in the others if the gap is narrow. A gap is between the last filled and the first empty level there, a defect's included. The smooth cutoff is centred at 570 eV, or 510 eV in HSE06. The film is a bulk cell with no surfaces, whose plane is held at this strain from the same composition's stress-free polar phase (positive is tensile). It can stretch and shear out of that plane. The polar phase's long axis is a, its polar and spacer layers alternate along b, and its polar axis is c. Space groups are those of the pure oxides. Each phase was tested for a plateau by relaxing its atoms further, towards 0.001 eV/Å, and then its cell if they moved, and any fall of over 0.5 meV per formula unit was kept. The cations are in one fixed quasi-random arrangement. Coordinations are Hoppe's effective ones, with their weighted bond lengths. PET-MAD tried each compensating vacancy or guest anion on each site in turn, separately in each stress-free phase. The search for the tetragonal phase leans against forms in which Hf and Zr lose their eighth bond, and of two searches for a sevenfold phase, one that keeps it whole is preferred to one that half collapses. Each rival phase is clamped to the same plane, in the lowest of the orientations that fit it best. The polar phase has the film's named orientation, and is listed again in its own lowest one, which is the fair match for its rivals. Lattices are in the first one's axes. The orientations that are tried follow the pure phase's shape and symmetry, so with dopants or vacancies an untried one can lie lower. The other methods keep the main one's orientations, which needn't be their lowest, as the functionals differ in how far they favour a denser one. A phase that wasn't found may last in an orientation that fits less well. Two cells' levels are lined up by the mean electrostatic potential at their O atoms. There is no vibrational, surface or interface energy.", "known_errors": ["The checks against measurements give mean differences, for r²SCAN+rVV10 unless another method is named. Our marks were set beforehand. A value's is in brackets, and changes between compositions or stresses have to be within 50% of their size, with 80% going the right way.", "The polar phase's lattice constants, against measured ones of HfO2 with Ce, Y or Zr and of ZrO2: 0.6% off on 16 values (mark 1%). This met our marks.", "The HSE06 gap, against a film of Hf0.5Zr0.5O2: 6% too high on 1 value (mark 10%). This met our marks.", "The tetragonal phase's energy over the monoclinic's at 0 K, against the heats of that change in hot HfO2 and ZrO2: 28% too high on 2 values (mark 30%); the change is 98% off. This missed our marks.", "Whether the dopants with which one lab found a high remanent polarisation (Y, La, Sr, Ba, Nd, Sm and Er) favour polar over monoclinic HfO2, at 6.25%, more than those with a low one (Al, Ga, In, Mg, Co and Ni): 42 of 42 pairs go the right way. This met our marks. The order within either group wasn't tested.", "Which way HfO2's phases move with more Y, Sr, Ba, Mg or Ce, against experiment: 5 of 6 go the right way. This met our marks. The wrong one is Mg's.", "Other dopants weren't checked, nor the effects of vacancies or strain.", "VASP's r²SCAN+rVV10 differs by 6% on 23 energies (of 36 meV per formula unit on average).", "In undoped crystals, on 33 energies (of 47 meV per formula unit on average), the differences from the RPA are 6% for r²SCAN+rVV10, 33% for r²SCAN, 13% for PBEsol, 35% for LDA and 50% for HSE06.", "A doped cell's stress-free phases are searched twice, the second time harder. So a lower form may remain.", "Another quasi-random arrangement of the dopants changed 84 energies between phases by 24% on average, and 28 meV per formula unit at most."], "energy_over_the_polar_phase_meV_per_formula_unit": {"monoclinic (P2₁/c)": {"r²SCAN+rVV10": -19.7, "r²SCAN": -33.5, "PBEsol": -36.0, "LDA": -22.0, "HSE06": -43.8, "methods_agree_on_the_sign": "yes"}, "antipolar orthorhombic (Pbca)": {"r²SCAN+rVV10": -1.8, "r²SCAN": 2.2, "PBEsol": -0.9, "LDA": -1.4, "HSE06": 4.8, "methods_agree_on_the_sign": "too close to tell"}, "tetragonal (P4₂/nmc)": {"r²SCAN+rVV10": -6.1, "r²SCAN": -1.6, "PBEsol": -5.2, "LDA": -20.7, "HSE06": -0.9, "methods_agree_on_the_sign": "too close to tell"}, "best-oriented polar": {"r²SCAN+rVV10": 0.0, "r²SCAN": 0.0, "PBEsol": 0.0, "LDA": 0.0, "HSE06": 0.0, "methods_agree_on_the_sign": "too close to tell"}}, "lowest_of_these": {"r²SCAN+rVV10": "monoclinic", "r²SCAN": "monoclinic", "PBEsol": "monoclinic", "LDA": "monoclinic or tetragonal (within 2 meV)", "HSE06": "monoclinic"}, "changes": {"from": "ZrO2 with Ga on 6.25% of the cation sites and compensating vacancies on 1.56% of the O sites, as a (001) film at 0% biaxial strain", "the monoclinic (P2₁/c) phase's energy over that of the polar phase in the film's named orientation, in meV per formula unit": {"r²SCAN+rVV10": 0.3, "r²SCAN": -0.8, "PBEsol": 1.4, "LDA": 2.9, "HSE06": 0.3, "methods_agree_on_the_sign": "too close to tell"}, "the antipolar orthorhombic (Pbca) phase's energy over that of the polar phase in the film's named orientation, in meV per formula unit": {"r²SCAN+rVV10": -7.0, "r²SCAN": -8.4, "PBEsol": -6.1, "LDA": -4.4, "HSE06": -8.5, "methods_agree_on_the_sign": "yes"}, "the tetragonal (P4₂/nmc) phase's energy over that of the polar phase in the film's named orientation, in meV per formula unit": {"r²SCAN+rVV10": -5.6, "r²SCAN": -4.0, "PBEsol": -6.7, "LDA": -10.8, "HSE06": -5.3, "methods_agree_on_the_sign": "yes"}, "the best-oriented polar phase's energy over that of the polar phase in the film's named orientation, in meV per formula unit": {"r²SCAN+rVV10": 0.0, "r²SCAN": 0.0, "PBEsol": 0.0, "LDA": 0.0, "HSE06": 0.0, "methods_agree_on_the_sign": "too close to tell"}, "the polar phase's gap, in eV": {"r²SCAN+rVV10": 0.06, "r²SCAN": 0.05, "PBEsol": 0.05, "LDA": 0.05, "HSE06": 0.06, "methods_agree_on_the_sign": "yes"}, "the polar phase's last filled and first empty levels, in eV": {"HSE06": [0.03, 0.09]}}, "phases": {"polar orthorhombic (Pca2₁)": {"search": "PET-MAD relaxed 17 starts, of which 17 kept this phase, and r²SCAN+rVV10 refined 1.", "r²SCAN+rVV10": {"a_b_c_A": [5.208, 5.0, 5.109], "angles_deg": [90.4, 90.3, 90.0], "volume_per_cation_site_A3": 33.27, "by_element": {"Ga": {"coordination": 5.1, "bond_A": 1.963, "bader_charge_e": 2.01}, "Zr": {"coordination": 6.6, "bond_A": 2.133, "bader_charge_e": 2.69}, "O": {"coordination": 3.3, "bond_A": 2.122, "bader_charge_e": -1.34}}, "mean_anion_shifts_from_fluorite_A": {"tetragonal_along_a": 0.339, "polar_along_c": 0.247, "antipolar_along_c": 0.244}, "mean_stress_in_the_plane_GPa": -4.3, "rms_shift_from_the_pure_phase_A": 0.14}, "r²SCAN": {"a_b_c_A": [5.228, 5.011, 5.121], "angles_deg": [90.4, 90.2, 90.0]}, "PBEsol": {"a_b_c_A": [5.195, 4.991, 5.1], "angles_deg": [90.4, 90.3, 90.0]}, "LDA": {"a_b_c_A": [5.145, 4.957, 5.062], "angles_deg": [90.4, 90.4, 90.0]}, "gap_eV": {"r²SCAN+rVV10": 4.08, "r²SCAN": 4.09, "PBEsol": 3.62, "LDA": 3.65, "HSE06": 5.2}, "lowest_sites_found": [{"what": "anion vacancy", "bonded_sites": ["Ga", "Zr", "Zr"], "nearest_dopant_A": 2.1}]}, "monoclinic (P2₁/c)": {"search": "PET-MAD relaxed 20 starts, of which 20 kept this phase, and r²SCAN+rVV10 refined 4.", "r²SCAN+rVV10": {"a_b_c_A": [5.208, 5.0, 5.322], "angles_deg": [98.1, 90.3, 90.0], "volume_per_cation_site_A3": 34.31, "by_element": {"Ga": {"coordination": 5.2, "bond_A": 1.988, "bader_charge_e": 2.0}, "Zr": {"coordination": 6.6, "bond_A": 2.127, "bader_charge_e": 2.68}, "O": {"coordination": 3.3, "bond_A": 2.12, "bader_charge_e": -1.34}}, "mean_stress_in_the_plane_GPa": -4.1}, "r²SCAN": {"a_b_c_A": [5.228, 5.011, 5.352], "angles_deg": [98.3, 90.3, 90.0]}, "PBEsol": {"a_b_c_A": [5.195, 4.991, 5.326], "angles_deg": [98.4, 90.2, 90.0]}, "LDA": {"a_b_c_A": [5.145, 4.957, 5.278], "angles_deg": [98.4, 90.2, 90.0]}, "gap_eV": {"r²SCAN+rVV10": 4.13, "r²SCAN": 4.15, "PBEsol": 3.57, "LDA": 3.56, "HSE06": 5.23}, "last_filled_and_first_empty_levels'_shifts_from_the_polar_phase_eV": {"HSE06": [-0.1, -0.07]}, "lowest_sites_found": [{"what": "anion vacancy", "bonded_sites": ["Ga", "Zr", "Zr"], "nearest_dopant_A": 2.0}]}, "antipolar orthorhombic (Pbca)": {"search": "PET-MAD relaxed 19 starts, of which 19 kept this phase, and r²SCAN+rVV10 refined 3.", "r²SCAN+rVV10": {"a_b_c_A": [5.208, 5.0, 5.103], "angles_deg": [90.4, 89.9, 90.0], "volume_per_cation_site_A3": 33.22, "by_element": {"Ga": {"coordination": 5.0, "bond_A": 1.974, "bader_charge_e": 2.0}, "Zr": {"coordination": 6.7, "bond_A": 2.14, "bader_charge_e": 2.69}, "O": {"coordination": 3.4, "bond_A": 2.128, "bader_charge_e": -1.34}}, "mean_stress_in_the_plane_GPa": -2.4}, "r²SCAN": {"a_b_c_A": [5.228, 5.011, 5.114], "angles_deg": [90.4, 90.0, 90.0]}, "PBEsol": {"a_b_c_A": [5.195, 4.991, 5.093], "angles_deg": [90.4, 89.9, 90.0]}, "LDA": {"a_b_c_A": [5.145, 4.957, 5.057], "angles_deg": [90.5, 89.8, 90.0]}, "gap_eV": {"r²SCAN+rVV10": 4.12, "r²SCAN": 4.15, "PBEsol": 3.61, "LDA": 3.7, "HSE06": 5.26}, "last_filled_and_first_empty_levels'_shifts_from_the_polar_phase_eV": {"HSE06": [-0.06, 0.0]}, "lowest_sites_found": [{"what": "anion vacancy", "bonded_sites": ["Ga", "Zr", "Zr"], "nearest_dopant_A": 2.1}]}, "tetragonal (P4₂/nmc)": {"search": "PET-MAD relaxed 18 starts, of which 18 kept this phase, and r²SCAN+rVV10 refined 1.", "r²SCAN+rVV10": {"a_b_c_A": [5.208, 5.0, 5.089], "angles_deg": [89.7, 89.3, 90.0], "volume_per_cation_site_A3": 33.13, "by_element": {"Ga": {"coordination": 4.0, "bond_A": 1.887, "bader_charge_e": 1.99}, "Zr": {"coordination": 6.5, "bond_A": 2.142, "bader_charge_e": 2.69}, "O": {"coordination": 3.2, "bond_A": 2.124, "bader_charge_e": -1.34}}, "mean_stress_in_the_plane_GPa": -2.7, "rms_shift_from_the_pure_phase_A": 0.14, "share_of_Hf_and_Zr_with_eight_bonds_of_those_that_vacancies_allow": 0.99}, "r²SCAN": {"a_b_c_A": [5.228, 5.011, 5.102], "angles_deg": [89.6, 89.1, 90.0]}, "PBEsol": {"a_b_c_A": [5.195, 4.991, 5.077], "angles_deg": [89.7, 89.3, 90.0]}, "LDA": {"a_b_c_A": [5.145, 4.957, 5.035], "angles_deg": [89.8, 89.5, 90.0]}, "gap_eV": {"r²SCAN+rVV10": 4.39, "r²SCAN": 4.38, "PBEsol": 3.94, "LDA": 3.97, "HSE06": 5.51}, "last_filled_and_first_empty_levels'_shifts_from_the_polar_phase_eV": {"HSE06": [-0.17, 0.14]}, "lowest_sites_found": [{"what": "anion vacancy", "bonded_sites": ["Ga", "Zr", "Zr", "Zr"], "nearest_dopant_A": 2.4}]}, "best-oriented polar": {"search": "PET-MAD relaxed 20 starts, of which 20 kept this phase, and r²SCAN+rVV10 refined 3.", "r²SCAN+rVV10": {"a_b_c_A": [5.208, 5.0, 5.109], "angles_deg": [90.4, 90.3, 90.0], "volume_per_cation_site_A3": 33.27, "by_element": {"Ga": {"coordination": 5.1, "bond_A": 1.963, "bader_charge_e": 2.01}, "Zr": {"coordination": 6.6, "bond_A": 2.133, "bader_charge_e": 2.69}, "O": {"coordination": 3.3, "bond_A": 2.122, "bader_charge_e": -1.34}}, "mean_stress_in_the_plane_GPa": -4.3}, "r²SCAN": {"a_b_c_A": [5.228, 5.011, 5.121], "angles_deg": [90.4, 90.2, 90.0]}, "PBEsol": {"a_b_c_A": [5.195, 4.991, 5.1], "angles_deg": [90.4, 90.3, 90.0]}, "LDA": {"a_b_c_A": [5.145, 4.957, 5.062], "angles_deg": [90.4, 90.4, 90.0]}, "gap_eV": {"r²SCAN+rVV10": 4.08, "r²SCAN": 4.09, "PBEsol": 3.62, "LDA": 3.65, "HSE06": 5.2}, "last_filled_and_first_empty_levels'_shifts_from_the_polar_phase_eV": {"HSE06": [0.0, 0.0]}}, "non-polar orthorhombic (Pbcn)": {"not_found": "It wasn't found without stress, so it wasn't tried as a film."}}, "r²SCAN+rVV10_structure_of_the_polar_phase": {"cell_A": [[10.417, 0.0, 0.0], [0.0, 10.0, 0.0], [-0.053, -0.066, 10.219]], "fractional_positions": {"Ga": "0.9997 0.0058 0.0064; 0.2233 0.4937 0.2662", "Zr": "0.0145 0.0070 0.5021; 0.9866 0.2391 0.2483; 0.9859 0.2361 0.7586; 0.0211 0.5086 0.0047; 0.0122 0.5059 0.5021; 0.9966 0.7454 0.2487; 0.9835 0.7448 0.7498; 0.2344 0.0099 0.2458; 0.2441 0.0104 0.7445; 0.2613 0.2478 0.0104; 0.2651 0.2414 0.4995; 0.2331 0.5099 0.7472; 0.2699 0.7303 0.0160; 0.2623 0.7341 0.4888; 0.5094 0.0114 0.9966; 0.5150 0.0079 0.4963; 0.4847 0.2485 0.2499; 0.4835 0.2472 0.7508; 0.5213 0.5109 0.9957; 0.5139 0.5089 0.4946; 0.4911 0.7421 0.2493; 0.4785 0.7421 0.7437; 0.7349 0.0102 0.2452; 0.7325 0.0089 0.7491; 0.7636 0.2426 0.9987; 0.7663 0.2409 0.4999; 0.7407 0.5081 0.2492; 0.7352 0.5116 0.7466; 0.7706 0.7470 0.9994; 0.7650 0.7412 0.4961", "O": "0.1348 0.1471 0.1336; 0.1156 0.1401 0.3805; 0.1373 0.1459 0.6322; 0.1092 0.0992 0.8868; 0.0685 0.4050 0.1798; 0.1823 0.4073 0.4321; 0.0645 0.4083 0.6824; 0.1811 0.4054 0.9203; 0.1510 0.6265 0.1383; 0.1117 0.6377 0.3789; 0.1321 0.6447 0.6272; 0.1199 0.6583 0.8845; 0.0883 0.8913 0.1303; 0.1722 0.8970 0.4062; 0.0742 0.9073 0.6774; 0.3839 0.1118 0.1258; 0.3654 0.1025 0.3751; 0.3844 0.1059 0.6261; 0.3572 0.1193 0.8758; 0.3181 0.3532 0.1831; 0.4352 0.3355 0.4329; 0.3174 0.3438 0.6770; 0.4337 0.3443 0.9316; 0.4032 0.6227 0.1121; 0.3611 0.5976 0.3607; 0.3811 0.6056 0.6185; 0.3676 0.6077 0.8716; 0.3278 0.8479 0.1754; 0.4306 0.8363 0.4263; 0.3152 0.8426 0.6630; 0.3880 0.8663 0.9084; 0.6327 0.1457 0.1233; 0.6165 0.1442 0.3734; 0.6335 0.1447 0.6245; 0.6084 0.1438 0.8753; 0.5708 0.4121 0.1773; 0.6838 0.4094 0.4289; 0.5667 0.4133 0.6783; 0.6879 0.4120 0.9245; 0.6475 0.6439 0.1248; 0.6174 0.6418 0.3735; 0.6307 0.6474 0.6221; 0.6154 0.6511 0.8729; 0.5712 0.9071 0.1677; 0.6786 0.9063 0.4209; 0.5642 0.9094 0.6756; 0.6709 0.9063 0.9244; 0.8872 0.1003 0.1188; 0.8660 0.1032 0.3741; 0.8860 0.1056 0.6254; 0.8537 0.1151 0.8705; 0.8185 0.3374 0.1787; 0.9325 0.3387 0.4277; 0.8196 0.3408 0.6804; 0.9390 0.3380 0.9350; 0.8953 0.6109 0.1265; 0.8677 0.6068 0.3749; 0.8811 0.6071 0.6252; 0.8692 0.6092 0.8765; 0.8272 0.8446 0.1776; 0.9318 0.8425 0.4242; 0.8184 0.8440 0.6720; 0.9306 0.8563 0.9192"}}, "run_times": ["one phase's search with PET-MAD, and its r²SCAN+rVV10 relaxations in our DFT code, 5 runs (95 atoms): 489 to 1,131 s each on 4 vCPUs (AMD EPYC).", "one phase's search with PET-MAD, and its r²SCAN+rVV10 relaxations in our DFT code, 5 runs (95 atoms): 830 to 1,682 s each on 8 vCPUs (AMD EPYC).", "tighter r²SCAN+rVV10 relaxations of the phases in our DFT code, 6 runs (95 atoms): 46 to 78 s each on 8 vCPUs (AMD EPYC, AMD EPYC 9755).", "one phase's r²SCAN+rVV10 relaxations in our DFT code as a clamped film, with starts and steps from PET-MAD, 5 runs (95 atoms): 301 to 718 s each on 8 vCPUs (AMD EPYC, AMD EPYC 9755, Intel Xeon).", "r²SCAN+rVV10 single points in our DFT code, with a search for lower electronic states and Bader charges (95 atoms): 1,371 s on 8 vCPUs (AMD EPYC 9755).", "the phases, bands and saddle relaxed again in r²SCAN, in our DFT code, with steps from PET-MAD (95 atoms): 1,435 s on 8 vCPUs (AMD EPYC 9755).", "tighter r²SCAN relaxations of the phases in our DFT code (95 atoms): 219 s on 8 vCPUs (AMD EPYC 9755).", "r²SCAN single points in our DFT code, with a search for lower electronic states (95 atoms): 531 s on 8 vCPUs (AMD EPYC 9755).", "the phases, bands and saddle relaxed again in PBEsol, in our DFT code, with steps from PET-MAD (95 atoms): 1,095 s on 8 vCPUs (AMD EPYC 9755).", "tighter PBEsol relaxations of the phases in our DFT code (95 atoms): 192 s on 8 vCPUs (Intel Xeon 6975P-C).", "PBEsol single points in our DFT code, with a search for lower electronic states (95 atoms): 148 s on 8 vCPUs (AMD EPYC 9755).", "the phases, bands and saddle relaxed again in LDA, in our DFT code, with steps from PET-MAD (95 atoms): 1,204 s on 8 vCPUs (AMD EPYC 9755).", "tighter LDA relaxations of the phases in our DFT code (95 atoms): 137 s on 8 vCPUs (AMD EPYC 9755).", "LDA single points in our DFT code, with a search for lower electronic states (95 atoms): 169 s on 8 vCPUs (AMD EPYC 9755).", "HSE06 single points in our DFT code, with a search for lower electronic states, 2 runs (95 atoms): 12 to 57 s each on one H100."]}